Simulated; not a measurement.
{"formula": "Sc5AsSe4", "space_group": "Immm", "property": "surface energy and work function", "of": {"face": "(0 1 1)", "terminations": ["Se, with Sc at 0.52 Å, Se at 1.05 Å, Sc at 1.58 Å, Se at 2.11 Å, Sc at 2.64 Å and Se at 3.16 Å beneath it as cut", "Sc, with As at 0.50 Å beneath it as cut"]}, "method": {"name": "r²SCAN on a slab", "program": "dft", "known_error": "In our r²SCAN tests, work functions were 0.2 eV too low on average and up to 0.7 (37 faces of 16 crystals), and five elements' mean surface energies within 21% of measurement; compounds' are untested."}, "notes": ["The surface stress is rough: in our test on one face of a metal, it went from 0.8 to 1.9 N/m with the mesh and the thickness.", "The cut breaks 15.4 Sc–Se (2.73 to 2.78 Å) and 2.6 Sc–As (2.73 Å) bonds per nm², for the two new faces together.", "The slab's two sides differ, so its energy and stress are their means, and any pair of numbers is in the order of the terminations.", "The slab is bare and stoichiometric. A learned potential (PET-OMat) chose its cut and starting positions, from which r²SCAN relaxed it, with its middle held. A reconstruction may have been missed, and no other thickness was tried."], "structure": {"cell": {"a": 3.865, "b": 5.454, "c": 19.349}, "sites": [["Sc", "2a", 0, 0, 0], ["Sc", "4i", 0, 0, 0.2013], ["Sc", "4i", 0, 0, 0.4045], ["As", "2d", 0.5, 0, 0.5], ["Se", "4j", 0.5, 0, 0.1011], ["Se", "4j", 0.5, 0, 0.3011]], "relaxed_in": "r²SCAN", "starting_structure": "a calculated one from the Alexandria database", "slab": {"atoms": 30, "thickness_A": 15.7, "surface_cell": {"a": 3.87, "b": 10.24, "gamma": 79.1}}}, "values": {"mean_surface_energy_J_per_m2": 0.79, "work_function_eV": [3.68, 3.09], "mean_tensile_surface_stress_averaged_over_directions_N_per_m": 1.2, "outer_atoms_move_out_from_slab_middle_A": [{"Se": -0.01}, {"Sc": -0.27}]}, "ground_state": {"method": "r²SCAN", "program": "dft", "energy_above_hull_meV_per_atom": 20, "magnetic_order": "none"}, "notes_on_the_results": {"notes": ["Another cut of this face gives 0.82 J/m²."]}, "run_times": {"this_property": ["The learned potential PET-OMat, first guess at the structure, which DFT may not use (10 atoms): 12 s on 4 vCPUs (AMD EPYC).", "The learned potential PET-OMat, screening and relaxations of candidate slabs, 3 runs (at most 112 atoms): from 40 s (1 face) to 2.6 min (14 faces) on 16 vCPUs, summing to 4.1 min.", "r²SCAN relaxation in a fixed cell (40 atoms, 21 k-points, cell with vacuum, 5 steps): 40 s on 16 vCPUs (AMD EPYC).", "r²SCAN single point (40 atoms, 40 k-points, cell with vacuum): 4 s on one H100 GPU.", "r²SCAN single point (10 atoms, 960 k-points): 24 s on 16 vCPUs (AMD EPYC).", "r²SCAN relaxation in a fixed cell, 5 runs (cell with vacuum): from 24 s (20 atoms, 70 k-points, 4 steps) to 2.1 min (60 atoms, 20 k-points, 5 steps) on 16 vCPUs (AMD EPYC), summing to 5.4 min.", "r²SCAN single point, 9 runs: from 26 s (20 atoms, 140 k-points, cell with vacuum) to 2.4 min (60 atoms, 42 k-points, cell with vacuum) on 16 vCPUs (AMD EPYC), summing to 9.4 min.", "Together these used 5.3 vCPU-hours and 4 s of an H100.", "These runs were for 6 cuts of its faces together."]}}